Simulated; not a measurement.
{"formula": "In2AlN3", "space_group": "Cmc2_1", "property": "surface energy and band edges", "of": {"face": "(0 0 1)", "terminations": ["half a plane of N, with 2 N at 0.26 Å beneath it as cut", "half a plane of N, with In2Al at 1.91 Å beneath it as cut"]}, "method": {"name": "r²SCAN on a slab", "program": "dft"}, "notes": ["The cut leaves half of one plane on each side, and a face that ends in a whole plane can have very different values.", "The slab's two sides differ, so its energy and stress are their means, and any pair of numbers is in the order of the terminations.", "The slab is bare and stoichiometric. A learned potential (PET-OMat) chose its cut.", "The remaining notes are on the crystal's structure and ground state.", "The gap in r²SCAN is typically 20 to 30% too narrow, by our tests."], "caution": "Some of these results are doubtful; see the notes after them.", "structure": {"cell": {"a": 10.206, "b": 5.874, "c": 5.442}, "sites": [["In", "8b", 0.1619, 0.1736, 0], ["Al", "4a", 0, 0.341, 0.4976], ["N", "4a", 0, 0.3681, 0.1487], ["N", "8b", 0.1512, 0.1817, 0.601]], "relaxed_in": "r²SCAN", "starting_structure": "a calculated one from the Alexandria database", "slab": {"atoms": 72, "thickness_A": 16.3, "surface_cell": {"a": 5.89, "b": 10.18, "gamma": 89.8}}}, "values": {"mean_surface_energy_J_per_m2": null, "ionisation_energy_eV": null, "electron_affinity_eV": null}, "ground_state": {"method": "r²SCAN", "program": "dft", "energy_above_hull_meV_per_atom": 12, "magnetic_order": "none"}, "notes_on_the_results": {"notes": ["As cut, the slab has an electric field inside, from a polar cut or from charge that passes between its sides, and it wasn't relaxed. Another termination of this face needn't have one. Such a field tilts a slab's levels, and makes its energy depend on its thickness. So its figures are unreliable, and none is given as a value.", "The cut breaks 10.0 In–N (2.17 Å) and 3.3 Al–N (1.90 to 1.91 Å) bonds per nm², for the two new faces together."], "on_the_method": {"known_error": "None applies, since it gives no value."}}, "run_times": {"this_property": ["The learned potential PET-OMat, first guess at the structure, which DFT may not use (12 atoms): 8 s on 4 vCPUs (AMD EPYC).", "The learned potential PET-OMat, screening and relaxations of candidate slabs, 4 runs (at most 128 atoms): from 81 s (1 face) to 6.6 min (12 faces) on 16 vCPUs, summing to 11 min.", "r²SCAN relaxation in a fixed cell (36 atoms, 9 k-points, cell with vacuum, 4 steps): 26 s on 4 vCPUs (AMD EPYC).", "r²SCAN relaxation in a fixed cell, 5 runs (cell with vacuum): from 18 s (48 atoms, 9 k-points, 4 steps) to 31 s (72 atoms, 6 k-points, 6 steps) on 16 vCPUs (AMD EPYC), summing to 1.9 min.", "r²SCAN single point, 9 runs: from 7 s (12 atoms, 80 k-points) to 59 s (36 atoms, 16 k-points, cell with vacuum) on 4 vCPUs, summing to 3.5 min.", "r²SCAN single point, 12 runs: from 17 s (48 atoms, 16 k-points, cell with vacuum) to 4.0 min (72 atoms, 60 k-points, cell with vacuum) on 16 vCPUs (AMD EPYC), summing to 9.8 min.", "r²SCAN single point with band energies, 3 runs (cell with vacuum): from 44 s (48 atoms, 16 k-points, bands at 28 k-points) to 73 s (48 atoms, 16 k-points, bands at 38 k-points) on 16 vCPUs (AMD EPYC), summing to 3.0 min.", "r²SCAN single point with band energies, 2 runs (12 atoms, bands at 1 k-point): 8 s (48 k-points) and 10 s (90 k-points) on 4 vCPUs (AMD EPYC).", "HSE06 single point with band energies (12 atoms, 90 k-points, bands at 1 k-point): 49 s on 16 vCPUs (Intel Xeon).", "HSE06 single point, 3 runs (cell with vacuum): from 4.4 min (36 atoms, 9 k-points) to 12 min (48 atoms, 6 k-points) on 16 vCPUs (AMD EPYC), summing to 22 min.", "Together these used 13 vCPU-hours.", "These runs were for 5 cuts of its faces together."]}}